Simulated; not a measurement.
{"formula": "IrSbS", "space_group": "Pbca", "property": "point defect", "of": {"defect": "Se on S's site"}, "method": {"name": "r²SCAN supercell at one k-point, searched from several starting structures in PBEsol, corrected for its size, and set against HSE06's band edges", "program": "VASP 6.6.1, with our DFT code for the band edges and the permittivity, and pydefect 0.10.1 for the correction"}, "notes": ["Charges from +2 to −2 were calculated, in a supercell of 96 atoms whose images lie 12.3 Å apart. There, at one mean-value k-point, away from Γ, VASP relaxed 15 defect structures with PBEsol, and then, with r²SCAN, the best at each charge that the defect held. A relaxation stops, often at its first step in the second functional, once it is predicted to gain under 4 meV more in the first or 8 meV in the second, and that gain is counted. One that runs out of steps may have up to 50 meV left. The size correction (after Kumagai and Oba) uses a static permittivity of 17.3 to 19.3 by axis.", "An electron that might trap itself beside it wasn't sought. Only the nearest neighbours are listed, so longer bonds may be left out.", "The remaining notes are on the crystal's structure and ground state.", "The gap in r²SCAN is typically 20 to 30% too narrow, by our tests."], "caution": "Some of these results are doubtful; see the notes after them.", "values": {"host_band_gap_eV": 2.08, "stable_charges": [0], "transition_levels": [], "formation_energy_with_fermi_level_at_valence_band_top_eV": {"0": 0.11}, "formation_energy_with_fermi_level_in_mid_gap_eV": 0.11, "growth_for_these_energies": {"favours_the_defect": "most", "chemical_potentials_from_elements_at_0_K_eV": {"Se": -0.98, "S": -1.1}, "in_equilibrium_with": ["solid IrSbSe from the Materials Project"]}}, "structure": {"cell": {"a": 6.074, "b": 6.159, "c": 12.189}, "sites": [["Ir", "8c", 0.0102, 0.1755, 0.1202], ["Sb", "8c", 0.118, 0.061, 0.3203], ["S", "8c", 0.1226, 0.6905, 0.5675]], "relaxed_in": "r²SCAN", "starting_structure": "a guess, made by putting other elements into another crystal's structure, and relaxing or resizing it with learned potentials"}, "ground_state": {"method": "r²SCAN", "program": "our DFT code", "energy_above_hull_meV_per_atom": 0, "magnetic_order": "none"}, "notes_on_the_results": {"notes": ["Aligned by the mean electrostatic potential, HSE06's valence-band top lies 0.47 eV below r²SCAN's, and its conduction-band bottom 0.20 eV above r²SCAN's, whose gap is 1.42 eV with the supercell's settings. These values leave out spin–orbit coupling, which hardly changes the ground state's gap. Unless it is said below, a deep level stays put while those edges move, so its depth changes by that edge's shift.", "The defect is neutral at every Fermi level, with no level in the gap.", "At a charge of 0, it has 3 Ir at 2.50 Å and 1 Sb at 2.60 Å, where S had 3 Ir at 2.43 to 2.46 Å and 1 Sb at 2.52 Å.", "Another form of this crystal is 4 meV per atom lower, so this one may be unstable to a distortion that this supercell can't hold."], "on_the_method": {"known_error": "This sort of defect wasn't checked systematically, but donors' levels deeper than 0.1 eV were 0.4 eV from measured ones on average, and anion vacancies' 0.6 eV; formation energies were 0.5 eV off for Schottky and Frenkel pairs, nearly all in halides, and a like calculation of neutral oxygen vacancies was 0.8 eV off."}}, "run_times": {"this_property": ["Our DFT code, r²SCAN single point (24 atoms, 24 k-points): 16 s on 4 vCPUs (AMD EPYC).", "Our DFT code, HSE06 single point with band energies (24 atoms, 75 k-points, bands at 6 k-points): 7.0 min on 32 vCPUs (AMD EPYC).", "Our DFT code, r²SCAN single point with band energies (24 atoms, 75 k-points, bands at 4 k-points): 9 s on 16 vCPUs (AMD EPYC).", "Our DFT code, r²SCAN DFPT Γ-point phonons, permittivity and Born charges with their ground state (24 atoms, 48 k-points, further k-points of its own for the field's response): 2.7 min on 16 vCPUs (AMD EPYC).", "pydefect, finite-size charge corrections, 12 runs: 1 to 3 s each on 4 vCPUs (AMD EPYC), summing to 28 s.", "Its runs, timed or not, include those on the perfect crystal, and any on an element, but not those behind its hull of competing phases."]}}